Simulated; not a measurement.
{"formula": "RbYO2", "space_group": "R-3m", "property": "point defect", "of": {"defect": "Mg on Y's site"}, "method": {"name": "r²SCAN supercell at one k-point, searched from several starting structures in PBEsol, relaxed in VASP, given its energies by single points in our DFT code, corrected for its size, and set against HSE06's band edges", "program": "VASP 6.6.1 for the supercells' structures, with our DFT code for their energies, our DFT code for the band edges and the permittivity, and pydefect 0.10.1 for the correction", "known_error": "Twenty-four acceptors' levels were 0.26 eV from measured ones on average, and mostly too deep, and localised holes were up to 0.8 eV too deep; formation energies were 0.5 eV off for Schottky and Frenkel pairs, nearly all in halides, and a like calculation of neutral oxygen vacancies was 0.8 eV off. All those tests but the oxygen vacancies' had VASP's energies for the supercells, and not our DFT code's. The cells weren't relaxed again in our DFT code, which would usually change the energies only slightly. A capture's relaxation and emission peak are more sensitive to that."}, "notes": ["Charges from +3 to −1 were calculated, in a supercell of 48 atoms whose images lie 9.7 Å apart. There, at one mean-value k-point, away from Γ, VASP relaxed 16 defect structures with PBEsol, and then, with r²SCAN, the best at each charge that the defect held. A relaxation stops, often at its first step in the second functional, once it is predicted to gain under 4 meV more in the first or 8 meV in the second, and that gain is counted. One that runs out of steps may have up to 50 meV left. The size correction (after Kumagai and Oba) uses a static permittivity of 9.9 to 16.1 by axis.", "This Mg has no valence electron left to give once the defect's charge is −1, so at +1 the further holes are on the host's atoms. Only the nearest neighbours are listed, so longer bonds may be left out. HSE06 often makes so wide a gap too narrow, by a few tenths of an eV or, in the widest, by over 2 eV, so levels may lie further from one edge or both than is given, and one just inside the true gap may be missed. The edges' error also passes into the formation energies of charged states, and of those with a shallow or localised carrier.", "The remaining notes are on the crystal's structure and ground state.", "The gap in r²SCAN is typically 20 to 30% too narrow, by our tests."], "caution": "Some of these results are doubtful; see the notes after them.", "values": {"host_band_gap_eV": 5.16, "stable_charges": [1, 0, -1], "transition_levels": [{"charges": "+1/0", "above_valence_band_eV": null, "below_conduction_band_eV": null}, {"charges": "0/-1", "above_valence_band_eV": 1.23, "below_conduction_band_eV": 3.93, "kind": "hole localised at the defect"}], "formation_energy_with_fermi_level_at_valence_band_top_eV": {"+1": null, "0": 1.86, "-1": 3.09}, "formation_energy_with_fermi_level_in_mid_gap_eV": 0.51, "growth_for_these_energies": {"favours_the_defect": "most", "chemical_potentials_from_elements_at_0_K_eV": {"Mg": -4.85, "Y": -8.47}, "in_equilibrium_with": ["solid MgO from the Materials Project", "solid Rb₂O₂ from the Materials Project"]}, "unpaired_electrons": {"+1": null, "0": 1, "-1": 0}, "capture_of_a_carrier": {"charge_before": 0, "captures": "electron", "zero_phonon_line_eV": 3.93, "relaxation_energy_eV": 1.24, "mean_phonon_energy_meV": 46, "huang_rhys_factor": 27.0, "classical_barrier_to_nonradiative_capture_eV": 1.45, "emission_peak_if_radiative_eV": 2.69, "emission_width_at_300_K_eV": 0.67}}, "structure": {"cell": {"a": 3.482, "c": 19.517}, "sites": [["Rb", "3a", 0, 0, 0], ["Y", "3b", 0, 0, 0.5], ["O", "6c", 0, 0, 0.2253]], "relaxed_in": "r²SCAN", "starting_structure": "a calculated one from the Materials Project"}, "ground_state": {"method": "r²SCAN", "program": "our DFT code", "energy_above_hull_meV_per_atom": 0, "magnetic_order": "none"}, "notes_on_the_results": {"notes": ["Aligned by the mean electrostatic potential, HSE06's valence-band top lies 0.74 eV below r²SCAN's, and its conduction-band bottom 0.28 eV above r²SCAN's, whose gap is 4.14 eV with the supercell's settings. Unless it is said below, a deep level stays put while those edges move, so its depth changes by that edge's shift.", "The formation energies and levels are from single points in our DFT code with r²SCAN, at the same k-point, on the structures that VASP relaxed: the perfect cell's and the defect's at charges of +3, +2, +1, 0 and −1, and also as the trapped hole distorts it. The elements' energies are our DFT code's too, as the chemical potentials are. The structures, the spins, the orbitals that decide which states count and the relaxation that follows a capture are VASP's. So are r²SCAN's own gap and band edges above, and the energy by which the perfect crystal traps a carrier, which therefore compares only roughly with the energies here.", "The level (+1/0) isn't settled, since if the localised hole comes out too deep, it comes out too near the valence band. At the level (0/−1) the hole is localised on a pair of O that were 3.02 Å apart. Its energy is taken from the orbital that it empties, in the distorted cell with that orbital filled, since r²SCAN would spread it out, and moves with the valence-band top from r²SCAN to HSE06.", "At a charge of −1, it has 6 O at 2.26 to 2.33 Å, where Y had 6 O at 2.31 Å. At a charge of +1, it has 6 O at 2.04 to 2.48 Å, where Y had 6 O at 2.31 Å, and lies 0.4 Å off the site, and 2 O atoms have moved 0.8 Å towards the defect's site, and two O have formed a bond of 1.56 Å. At a charge of 0 the defect has the localised hole. It is shared by two O, which close from 3.02 to 2.58 Å and hold 43% and 40% of its orbital.", "At a charge of 0 the defect can capture an electron from the conduction-band bottom, which frees 3.93 eV. The atoms then move, by 2.6 amu^½ Å in mass-weighted distance, and give 1.24 eV to phonons, so the emission peaks at 2.69 eV. Of that relaxation, 0.42 eV is the correction for the cell's size, mostly for the ions' polarisation beyond it. The motion and its forces are only those within the cell. By the forces that set off that motion, the phonons' mean energy is 46 meV, and so the Huang–Rhys factor is 27. That makes the band 0.56 eV wide at half its height in the cold, and 0.67 eV at 300 K. The two states' parabolas cross 1.5 eV up, which is the classical barrier to capture without light. Any error in HSE06's gap passes into these energies. Stiff modes rule the phonons' mean energy, so the Huang–Rhys factor is a lower bound. In our tests in GaN, this method's emission peaks were 0.15 to 0.9 eV too low.", "By this method a hole also traps itself in the perfect crystal, by 0.51 eV, so no more than the rest of its depth binds it to the defect.", "O₂ is taken as no richer than at 1000 K and 1 bar, and all else is at 0 K. With the Fermi level less than 2.07 eV below the conduction-band bottom its energy is below zero, so it would form until it had pushed the Fermi level back.", "Another form of this crystal is 2 meV per atom lower, so this one may be unstable to a distortion that this supercell can't hold.", "With two or more holes, this defect may have a lower structure than the search found, since two O atoms can then bond, and not every pair was tried. So the values that this is likeliest to change aren't given, and the others are for the structures that were found."]}, "run_times": {"this_property": ["Our DFT code, r²SCAN single point (4 atoms, 196 k-points): 5 s on 4 vCPUs (AMD EPYC).", "Our DFT code, HSE06 single point with band energies (4 atoms, 81 k-points, bands at 2 k-points): 13 s on 16 vCPUs (AMD EPYC).", "Our DFT code, r²SCAN single point with band energies (4 atoms, 432 k-points, bands at 4 k-points): 6 s on 4 vCPUs (AMD EPYC).", "Our DFT code, r²SCAN DFPT Γ-point phonons, permittivity and Born charges with their ground state (4 atoms, 196 k-points, further k-points of its own for the field's response): 11 s on 4 vCPUs (AMD EPYC 9R45).", "pydefect, finite-size charge corrections, 25 runs: 2 to 3 s each on 4 vCPUs, summing to 52 s.", "Our DFT code, r²SCAN single point, 7 runs (48 atoms, 1 k-point): from 9 s (charged cell) to 3.0 min (spin-polarised) on 4 vCPUs (Intel Xeon), summing to 7.3 min.", "Our DFT code, r²SCAN single point with band energies (4 atoms, 432 k-points, bands at 22 k-points): 14 s on 4 vCPUs (Intel Xeon).", "Its runs, timed or not, include those on the perfect crystal, and any on an element, but not those behind its hull of competing phases."]}}